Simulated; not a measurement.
{"formula": "Ba3Ga2Si2", "space_group": "Immm", "property": "optical response and colour of a metal", "method": {"name": "r²SCAN", "program": "dft", "known_error": "In our tests on 21 metals, its reflectance near 633 nm missed the measured one by 4 percentage points in the median, but by 19 to 28 in copper, TiN and AuAl₂, and in an earlier test by 38 in VN."}, "notes": ["The spectrum is that of independent particles, without local fields or spin–orbit coupling. The free electrons' damping isn't calculated, but taken as 0.1 eV. The transitions between bands are smeared by 0.1 eV, and their lifetimes, which would smooth peaks and dips, are left out.", "A reflectance is a flat surface's at normal incidence, and the colour is that of its mirror reflection in daylight. They and ε are means over polarisations. The film is free-standing and has that mean ε, and the sunlight is AM1.5G. The sphere is far smaller than the wavelength, and a value for a range is a mean over photon energy.", "The lowest plasmon is taken as the first energy at which ε₁ rises through zero with an ε₂ under 2, or under 5 if that zero is sharp. The strongest peak of energy loss can lie far higher. Over 8 eV ε₁ often grazes zero, so the plasmon can be many eV wide, and another zero could have counted. Its energy hasn't been tested against measurement."], "values": {"unscreened_plasma_energy_of_free_electrons_eV": 2.19, "least_unscreened_plasma_energy_over_polarisations_eV": 0.74, "polarisation_of_plasmon_and_onset": "along a", "lowest_plasmon_eV": 10.65, "interband_onset_eV": null, "reflectance_percent": {"450 nm": 45, "550 nm": 39, "633 nm": 42, "650 nm": 42}, "permittivity_at_633_nm": {"ε1": 7.1, "ε2": 14}, "interband_ε2": {"0.5 eV": 5.6, "0.75 eV": 8.4, "1 eV": 11, "1.25 eV": 12, "1.5 eV": 12, "2 eV": 13, "3 eV": 13, "5 eV": 7.2}, "colour_CIELAB": {"L*": 69, "a*": 2, "b*": -5, "C*": 6}, "sunlight_absorbed_by_an_opaque_piece_percent": 59, "daylight_through_a_10_nm_film_percent": 33, "width_of_hyperbolic_range_eV": 0.29, "absorption_of_a_small_sphere_in_water_um2_per_um3": {"400 to 700 nm": 12, "700 to 1350 nm": 4.7}, "mean_interband_ε2_from_800_to_2500_nm": 10}, "structure": {"cell": {"a": 4.266, "b": 5.085, "c": 19.754}, "sites": [["Ba", "2a", 0, 0, 0], ["Ba", "4j", 0.5, 0, 0.183], ["Ga", "4i", 0, 0, 0.4371], ["Si", "4j", 0.5, 0, 0.3685]], "relaxed_in": "r²SCAN", "starting_structure": "a calculated one, made by putting other elements into a structure from the Materials Project or the Crystallography Open Database and relaxing it with the learned potential PET-OMat"}, "ground_state": {"method": "r²SCAN", "program": "dft", "energy_above_hull_meV_per_atom": 0, "magnetic_order": "none"}, "notes_on_the_results": {"notes": ["The free electrons' plasma energy is 2.19 eV (3.1 along a, 2.1 along b and 0.7 along c). The plasmon is given for light polarised along a, where the crystal conducts best. That polarisation's ε₁ first rises through zero at 0.67 eV, but with an ε₂ of 5.4 that is too damped to count as a plasmon. The lowest zero that is sharp, or has little loss, is the plasmon at 10.65 eV.", "Up to 8 eV, the mean ε₂ of the transitions between bands has local peaks of 14 at 1.9 eV and 16 at 2.6 eV. For light polarised along a, the ε₂ of the transitions between bands is already over 1 at 0.3 eV, the lowest energy that is looked at, so no onset is given. A clear window, in which it stays under 1 just above the plasmon, is looked for only where the plasmon lies under 5 eV.", "At 633 nm, by axis, ε is 5.2 + 18i along a, 6.8 + 8.8i along b and 9.2 + 15i along c. Depending on the polarisation, it reflects 48% along a, 34% along b and 43% along c, a contrast of 14 points.", "The absorption of a small sphere of it in water has no strong, clear peak between 0.5 and 5 eV, but rises to 77 μm² per μm³ by 5 eV. The sphere's plasmon needs ε₁ near −3.5 and a small ε₂.", "From 0.3 eV, the lowest energy that is looked at, to 0.59 eV the crystal is hyperbolic: ε₁ is negative for one polarisation and positive for another, and in both larger in size than ε₂. The loss matters least at 0.38 eV, where ε is −43 + 17i along a, −15 + 12i along b and 26 + 9.9i along c. Its upper end is set by the negative ε₁, and just beyond it ε is −5.3 + 6.1i along a."]}, "run_times": {"this_property": ["r²SCAN single point with independent-particle optics (7 atoms, 320 k-points, 73 empty bands): 33 min on 4 vCPUs (AMD EPYC)."]}}